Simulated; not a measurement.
{"formula": "RbBH4", "space_group": "F-43m", "property": "relaxed structure and ground state", "method": {"name": "BEEF-vdW", "program": "VASP 6.6.1", "in_general": "The crystal is relaxed with density functional theory in VASP, a plane-wave PAW code, using BEEF-vdW, a nonlocal van der Waals functional that was trained on molecules, solids and surfaces, with spin. DFT starts from a learned potential's guess (PET-MAD or PET-OMat) where that lies near the starting structure, and from the starting structure too where the guess goes far. A few collinear magnetic orders are tried wherever a moment survives, and the relaxation keeps the starting symmetry unless such an order lowers it. All this is at 0 K, for perfectly ordered crystals, without zero-point energy, spin–orbit coupling or a Hubbard U. VASP gives the energies, forces and stresses, and our own optimiser moves the atoms and the cell, with the stress corrected for the finite cutoff.", "caveats": ["At room temperature it is cubic, with its BH₄ ions oriented at random. This is an ordered cubic model, in which they all have the same orientation."]}, "values": {"volume_Å3_per_atom": 15.11, "density_g_per_cm3": 1.84, "formation_energy_eV_per_atom": -0.4, "band_gap_eV": 6.1, "least_direct_gap_eV": 6.1, "magnetic_order": "none"}, "structure": {"cell": {"a": 7.131}, "sites": [["Rb", "4a", 0, 0, 0], ["B", "4b", 0.5, 0.5, 0.5], ["H", "16e", 0.4007, 0.4007, 0.4007]], "relaxed_in": "BEEF-vdW", "starting_structure": "a calculated one from the Materials Project", "before_relaxation": {"space_group": "F-43m", "cell": {"a": 6.906}, "sites": [["Rb", "4a", 0, 0, 0], ["B", "4b", 0.5, 0.5, 0.5], ["H", "16e", 0.3976, 0.3976, 0.3976]]}}, "notes_on_the_results": {"notes": ["Relaxed RbBH₄: space group F-43m, 6 atoms in the primitive cell, 15.11 Å³ per atom, 1.84 g/cm³", "Neighbours: Rb has 12 H at 3.03 Å. B has 4 H at 1.23 Å. H has 1 B at 1.23 Å and 3 Rb at 3.03 Å.", "Formation energy: −0.400 eV per atom, from bcc Rb (space group Im-3m), α-rhombohedral B (space group R-3m) and H₂ molecules.", "Magnetism: no moments survive from a start with parallel spins.", "Band gap (BEEF-vdW): 6.10 eV, direct, at Γ."]}, "run_times": {"this_calculation": ["The learned potential PET-MAD, first guess at the structure, which DFT may not use (6 atoms): 17 s on 4 vCPUs (Intel Xeon).", "VASP, BEEF-vdW single point (6 atoms, 4×4×4 k-mesh, spin-polarised, light settings): 20 s on 16 vCPUs (AMD EPYC).", "The learned potential PET-OMat, finite-difference Hessian to precondition DFT's relaxation, 2 runs (6 atoms): 10 s each on 4 vCPUs (Intel Xeon).", "VASP, BEEF-vdW relaxation, 2 runs (6 atoms): 47 s (4×4×4 k-mesh, 4 steps) and 64 s (6×6×6 k-mesh, 3 steps) on 16 vCPUs.", "VASP, BEEF-vdW single point with band energies (6 atoms, 5×5×5 k-mesh, bands at 31 k-points): 34 s on 16 vCPUs (Intel Xeon).", "Together these used 46 vCPU-minutes."]}}